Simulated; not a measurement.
{"title": "A matched pair for the selective deposition of Mo: MoOCl₄, with no inhibitor, on Pt(111) and on SiO₂", "precursor": "MoOCl₄ [tetrachlorooxomolybdenum]", "co-reactant": "H₂ [hydrogen]", "series": ["Selective deposition: MoOCl₄ [tetrachlorooxomolybdenum], with no inhibitor, on two surfaces. The first is each member in turn, and the second is amorphous SiO₂ with 4.1 OH per nm²", "Selective deposition: each precursor, with no inhibitor, on two surfaces. The first is bare Pt(111), and the second is amorphous SiO₂ with 4.1 OH per nm²"], "method": "Plane-wave PAW DFT, on periodic slabs. Learned potentials quenched any glass and proposed the poses and paths, and r²SCAN+rVV10 refined the lowest, so it gives the structures, bond lengths and charges. The other functionals' energies are single points on those structures, with hybrids only where the slab has a gap. A lower pose or path may exist, and only a few sorts of first reaction were searched.", "known_errors": "Such calculations failed our test of whether they predict a measured selectivity. A kinetic rule, which we fixed beforehand, turned their energies into a call of growth on one surface, on the other, or with no selectivity. It was right for 22 of 50 published cases (44%), where always saying “no selectivity” is right for 25. Of the 25 selective cases it got 6 and had 3 backwards, and it called 9 of the other 25 selective. Where all the functionals agreed it was right for 19 of 38. On 24 further cases it got 11, as does that same guess. This tests the slabs, the energies and that rule together, and says nothing of any one energy's accuracy. The simpler comparisons of rates that are given here weren't tested themselves, and neither they nor the methods' agreement should be read as a forecast of whether or where a film grows. Each surface is one small, ideal patch, which is taken to stay as it is. A rate is that of the most reactive site that was found, however scarce, so a face with few such sites can seem as reactive as one with many. Steps, grain boundaries, dirt, later reactions, the precursor's decomposition in the gas and the growth of nuclei are left out, so a ratio of first steps' rates isn't a film's selectivity. This method's transition states missed our check against measurements: r²SCAN+rVV10 put 18 of 19, mostly of small molecules on silicon and metals, lower against the gas than experiments do, and was off by 0.38 eV on average (76% of their mean size, or 3.7 decades in a rate at 250 °C), and rev-vdW-DF2 by 0.30 eV (59%). A second check judged r²SCAN+rVV10's mean errors by pass marks that we fixed beforehand. Its measurements are mostly of small molecules, and its desorptions mostly of weakly bound ones, near 200 K. The 55 free-energy barriers to desorption from metals were 22% off, mostly too high, which passes, but is no better than guessing one value for all (rev-vdW-DF2 was 30% off, mostly too low, and misses). Without Au and Ag r²SCAN+rVV10's error is 32%, which would miss. The 31 on bare oxides and graphite were 18% off, which passes (rev-vdW-DF2 was 29% off, and misses). The 20 prefactors of desorption were 1.5 decades off, mostly too high, which only just passes, but is no better than guessing one value for all. The 16 free-energy barriers to a first reaction on metals were 26% off, mostly too low, which misses (rev-vdW-DF2 was 26% off, mostly too low, and misses). The 14 free-energy barriers to a layer's decomposition on metals were 51% off, mostly too high, which misses, and is no better than guessing one value for all (rev-vdW-DF2 was 50% off, and misses). The worst was four times too high, in a perfect layer that left its fragments no free site, and 3 more layers gave no value. The 10 chances that a precursor reacts at a collision were 4.2 decades off, too high in 8, which misses, and is no better than guessing one value for all (rev-vdW-DF2 was 4.0 decades off, too high in 8, and misses). About half of those references are our estimates from the dose that saturates a face, whereas the calculation is for its best site. The 12 chances that H₂ or CH₄ reacts at a collision with a metal were 1.6 decades off, too high in 12, which passes (rev-vdW-DF2 was 1.0 decades off, too high in 10, and passes). The 43 full layers' densities were 27% off, which misses. On metals the outcome was right for 42 of 43 molecules that react on heating, and 18 of 27 that leave whole, which misses. Another 5 of its slowest cases hadn't ended. No rate was checked for a precursor of Mo, Ru or Hf, on a native oxide, or for any precursor on a layer. The SiO₂ slab isn't in its lowest form. The values here count from the slab as it was prepared, unless they say otherwise.", "definitions": "Energies are electronic ones, in eV, with no zero-point term. A binding energy, a top and a reaction energy count from the surface and the molecule apart, and are negative where they lie lower. A reaction's top is its highest saddle, or what stands in for one, and its products may lie higher still. Its barrier is that top above the whole molecule's bound state, as it's given. No barrier was searched between that state and the gas or a path's start, so the desorption barrier is taken as the binding's size. A reaction's values are those of the site where its path was followed, and its product may lie lower at another. A table of the fastest reaction's rates takes each method's own fastest at each temperature. A star marks what is bound to the surface, and ·H a molecule or ligand that has taken up a hydrogen.", "rates": {"about": "Rates are by transition-state theory, from each named method's energies on r²SCAN+rVV10's structures, with a value for each temperature. The spread is the range of the methods' logarithms. rev-vdW-DF2 and optB88-vdW are close kin, so their agreement shows little. Gases are ideal, with their translation, rigid rotation, symmetry number and spin. Calculated vibrations are r²SCAN+rVV10's harmonic ones, of the whole molecule and of the surface's light atoms that it engages. A small imaginary one counts as real, and any under 50 cm⁻¹ is raised to that. Estimated vibrations come from a rule of ours, which turns a gas's rigid motions into soft vibrations and is fitted to calculated ones, so their prefactors are only typical ones. On 919 calculated states, most of them outside that fit, it misses the free energy's thermal part by 12% on average (about 13-fold in a rate at 280 °C), and by far more with bulky ligands, so it's shifted to match a like calculated state where there is one. Where H₂ meets a precursor's fragment, the estimate for a top or an added product is instead the median of the like calculated ones, which misses those by 7% on average. Every site is taken to cover 0.2 nm², to match the calculated one, to ignore its neighbours and to trap each molecule that strikes it while it's empty. Desorption follows from that by detailed balance. “At once” marks a constant over kT/h, about 10¹³ s⁻¹, where this theory fails and no spread is given. A reaction's rate is how fast an unreacted site is converted for good, if that were its only reaction. A product can fall back until its by-product leaves, or until a further step uses it up, which is assumed to take a second. Only the time that a site spends unreacted is counted, so a rate can exceed that step's. A reaction with no barrier, whose product lies below the bound molecule, is taken straight from the gas, with no wait as that molecule, so its rate is an upper limit. An H atom that splits off an arriving molecule on a metal is assumed not to return. The rate includes the wait for a molecule, so it can't exceed the collisions, and methods that all reach that limit may still differ on the barrier. Tunnelling, other conformers and a weakly bound molecule's free gliding are left out, so the spread isn't the whole error. These are single steps on an ideal face, and not rates of growth.", "celsius": [250, 400, 550], "pressures_Pa": {"precursor": 10, "co-reactant": 100}}, "surfaces": {"Pt(111)": {"is": "bare Pt(111)", "work_function_eV": {"r²SCAN+rVV10": 5.82}}, "SiO₂": {"is": "amorphous SiO₂ with 4.1 OH per nm²", "note": "This is one patch of 1.5 nm² of one glass, whose sites differ from each other and from other patches'. It has strained small rings, and hollows about 5 Å deep.", "slab's_band_edges_from_the_vacuum_eV": {"r²SCAN+rVV10": {"highest_filled": -8.15, "lowest_empty": -1.93}, "HSE06-D3(BJ)": {"highest_filled": -9.09, "lowest_empty": -1.75}}}}, "precursor_on_the_clean_surfaces": {"Pt(111)": {"cell": "1.07 nm², 64 atoms before the gas, 3×3 k-points and 570 eV", "doubts": ["Some of these results are doubtful; see the notes after them."], "whole_molecule": {"held_by": "1 bond between its Mo and the face's Pt and 4 bonds between its Cl and the face's Pt", "shortest_distances_Å": {"its Mo to the face's Pt": 2.64, "its Cl to the face's Pt": 2.38}, "its_most_stretched_bond": "Mo–Cl, by 17%", "bader_charge_of_the_bound_molecule_e": -0.32, "binding_energy_eV": {"r²SCAN+rVV10": -2.57, "rev-vdW-DF2": -1.79, "optB88-vdW": -1.81, "spread": "0.78 eV (30%)"}, "vibrations": "calculated", "desorption": {"log10_prefactor_per_second_at_400_C": 16.8, "log10_rate_constant_per_second": {"r²SCAN+rVV10": [-6.7, -1.4, 1.9], "rev-vdW-DF2": [0.9, 4.5, 6.7], "optB88-vdW": [0.7, 4.3, 6.6], "spread": [7.6, 5.9, 4.8]}}}, "fastest_reaction_by_r²SCAN+rVV10_at_400_C": {"equation": "MoOCl₄ → MoOCl₃* + Cl*", "doubts": ["Some of these results are doubtful; see the notes after them."], "sort": "scission of its Mo–Cl bond", "bader_charge_of_the_gas's_atoms_at_its_end_e": -0.39, "reaction_energy_eV": {"r²SCAN+rVV10": -2.96, "rev-vdW-DF2": -2.1, "optB88-vdW": -2.05, "spread": "0.91 eV (31%)"}, "vibrations": "calculated", "notes_on_the_results": {"doubts": ["No barrier was found on the path to its product, so its rate is an upper limit."]}}, "log10_rate_of_the_fastest_reaction_per_site_per_second": {"r²SCAN+rVV10": [4.2, 4.1, 3.9], "rev-vdW-DF2": [4.2, 2.0, -0.7], "optB88-vdW": [4.2, 1.6, -1.0], "spread": [0.0, 2.5, 4.9]}, "notes_on_the_results": {"doubts": ["The program warned of the electronic state or energy of the bound molecule (unconfirmed state)."]}}, "SiO₂": {"cell": "1.45 nm², 101 atoms before the gas, 1×1 k-points and 540 eV", "whole_molecule": {"held_by": "1 bond between its Mo and the face's O and 1 hydrogen bond between its Cl and the face's H", "shortest_distances_Å": {"its Mo to the face's O": 2.42, "its Cl to the face's H": 2.36}, "its_most_stretched_bond": "Mo–Cl, by 4%", "bader_charge_of_the_bound_molecule_e": -0.02, "binding_energy_eV": {"r²SCAN+rVV10": -0.96, "rev-vdW-DF2": -0.78, "optB88-vdW": -0.95, "HSE06-D3(BJ)": -0.97, "ωB97M-V": -0.99, "spread": "0.21 eV (22%)"}, "vibrations": "calculated", "desorption": {"log10_prefactor_per_second_at_400_C": 17.2, "log10_rate_constant_per_second": {"r²SCAN+rVV10": [9.2, 11.0, 12.1], "rev-vdW-DF2": [10.9, 12.3, 13.2], "optB88-vdW": [9.3, 11.0, 12.1], "HSE06-D3(BJ)": [9.0, 10.9, 12.0], "ωB97M-V": [8.9, 10.7, 11.9], "spread": [2.0, 1.6, 1.3]}}}, "fastest_reaction_by_r²SCAN+rVV10_at_400_C": {"equation": "O–H* + MoOCl₄ → O–MoOCl₃* + HCl", "doubts": ["Some of these results are doubtful; see the notes after them."], "sort": "exchange of its Cl with the face's O–H", "lengths_at_its_top_Å": {"O–Mo, forming": 3.18}, "barrier_eV": {"r²SCAN+rVV10": 0.66, "rev-vdW-DF2": 0.58, "optB88-vdW": 0.61, "HSE06-D3(BJ)": 0.63, "ωB97M-V": 0.68, "spread": "0.10 eV (15%)"}, "top_eV": {"r²SCAN+rVV10": -0.3, "rev-vdW-DF2": -0.2, "optB88-vdW": -0.33, "HSE06-D3(BJ)": -0.34, "ωB97M-V": -0.31, "spread": "0.14 eV (47%)"}, "reaction_energy_with_the_by_product_in_the_gas_eV": {"r²SCAN+rVV10": 0.03, "rev-vdW-DF2": 0.08, "optB88-vdW": -0.03, "HSE06-D3(BJ)": -0.04, "ωB97M-V": -0.06, "spread": "0.14 eV"}, "the_same_with_the_product_settled_to_a_lower_form_which_the_rates_do_not_use_eV": {"r²SCAN+rVV10": -0.5, "rev-vdW-DF2": -0.35, "optB88-vdW": -0.5, "HSE06-D3(BJ)": -0.54, "ωB97M-V": -0.63, "spread": "0.28 eV (56%)"}, "desorption_barrier_of_the_by_product_eV": {"r²SCAN+rVV10": 0.5, "rev-vdW-DF2": 0.4, "optB88-vdW": 0.44, "HSE06-D3(BJ)": 0.42, "ωB97M-V": 0.36, "spread": "0.14 eV (28%)"}, "vibrations": "calculated", "log10_prefactor_per_second_at_400_C": 13.0, "notes_on_the_results": {"doubts": ["Its top is that of an earlier step, on the one way that DFT traced back from its path's start, and another way might be lower."]}}, "log10_rate_of_the_fastest_reaction_per_site_per_second": {"r²SCAN+rVV10": [1.4, 1.0, 0.8], "rev-vdW-DF2": [0.5, 0.3, 0.2], "optB88-vdW": [1.8, 1.3, 1.0], "HSE06-D3(BJ)": [1.9, 1.4, 1.1], "ωB97M-V": [1.6, 1.1, 0.9], "spread": [1.4, 1.1, 0.9]}, "other_reactions": [{"equation": "O–H* + MoOCl₄ → O–MoCl₄(OH)*", "doubts": ["Some of these results are doubtful; see the notes after them."], "r²SCAN+rVV10": {"top_eV": -0.11, "reaction_energy_eV": -0.13}, "notes_on_the_results": {"doubts": ["At 400 °C its product mostly falls back.", "Its product is only a shoulder just past the saddle, and no settled form of it was found."]}}]}}, "co_reactant_on_the_clean_surface": {"Pt(111)": {"cell": "1.07 nm², 64 atoms before the gas, 3×3 k-points and 570 eV", "doubts": ["Some of these results are doubtful; see the notes after them."], "whole_molecule": {"held_by": "no bond or hydrogen bond, going by distances", "shortest_distances_Å": {"its H to the face's Pt": 2.55}, "bader_charge_of_the_bound_molecule_e": -0.01, "binding_energy_eV": {"r²SCAN+rVV10": -0.08, "rev-vdW-DF2": -0.05, "optB88-vdW": -0.07, "spread": "0.03 eV"}, "vibrations": "calculated", "desorption": {"log10_prefactor_per_second_at_400_C": 10.8, "log10_rate_constant_per_second": {"r²SCAN+rVV10": [11.1, 11.1, 11.0], "rev-vdW-DF2": [11.4, 11.3, 11.2], "optB88-vdW": [11.2, 11.2, 11.1], "spread": [0.3, 0.2, 0.2]}}}, "fastest_reaction_by_r²SCAN+rVV10_at_400_C": {"equation": "H₂ → H* + H* (one of its paths)", "doubts": ["Some of these results are doubtful; see the notes after them."], "sort": "a reaction in which its H–H bond parts", "bader_charge_of_the_gas's_atoms_at_its_end_e": -0.01, "reaction_energy_eV": {"r²SCAN+rVV10": -1.05, "rev-vdW-DF2": -0.78, "optB88-vdW": -0.69, "spread": "0.36 eV (34%)"}, "vibrations": "calculated", "notes_on_the_results": {"doubts": ["No barrier was found on the path to its product. By r²SCAN+rVV10 at 400 °C its H could return within a second, so its rate holds only if that H is carried off."]}}, "log10_rate_of_the_fastest_reaction_per_site_per_second": {"r²SCAN+rVV10": [6.2, 6.2, 6.1], "rev-vdW-DF2": [6.2, 6.2, 6.1], "optB88-vdW": [6.2, 6.2, 6.1], "spread": [0.0, 0.0, 0.0]}, "other_reactions": [{"equation": "H₂ → H* + H* (one of its paths)", "doubts": ["Some of these results are doubtful; see the notes after them."], "r²SCAN+rVV10": {"top_eV": -0.06, "reaction_energy_eV": -1.05}, "notes_on_the_results": {"doubts": ["Its saddle is very loose, or another motion's."]}}], "notes_on_the_results": {"doubts": ["The program warned of the electronic state or energy of the bound molecule (unconfirmed nonmagnetic state)."]}}}, "co_reactant_on_what_the_precursor_leaves_at_250_C": {"SiO₂": {"the_fragment": "It's the product of O–H* + MoOCl₄ → O–MoOCl₃* + HCl. The fragment is taken as given. By r²SCAN+rVV10 at 250 °C and 10 Pa it forms at 10^1.4 s⁻¹ for each site. That first reaction has doubts of its own. An atom that is called the face's may be the fragment's.", "cell": "1.45 nm², 105 atoms before the gas, 1×1 k-points and 540 eV", "whole_molecule": {"held_by": "no bond or hydrogen bond, going by distances", "shortest_distances_Å": {"its H to the face's Cl": 3.47}, "bader_charge_of_the_bound_molecule_e": 0.0, "binding_energy_eV": {"r²SCAN+rVV10": -0.02, "rev-vdW-DF2": -0.02, "optB88-vdW": -0.03, "HSE06-D3(BJ)": -0.04, "ωB97M-V": -0.03, "spread": "0.02 eV"}, "vibrations": "calculated", "desorption": {"log10_prefactor_per_second_at_400_C": 11.1, "log10_rate_constant_per_second": {"r²SCAN+rVV10": [12.0, 11.8, 11.6], "rev-vdW-DF2": [11.9, 11.8, 11.6], "optB88-vdW": [11.9, 11.7, 11.6], "HSE06-D3(BJ)": [11.8, 11.7, 11.5], "ωB97M-V": [11.9, 11.7, 11.6], "spread": [0.2, 0.1, 0.1]}}}, "fastest_reaction_by_r²SCAN+rVV10_at_400_C": {"equation": "MoOCl₃* + H₂ → MoHOCl₂* + HCl", "sort": "transfer of its hydrogen to the fragment's Cl", "lengths_at_its_top_Å": {"H–H, parting": 0.79, "H–Cl, forming": 2.05, "Mo–H, forming": 2.06}, "barrier_eV": {"r²SCAN+rVV10": 1.24, "rev-vdW-DF2": 1.26, "optB88-vdW": 1.28, "HSE06-D3(BJ)": 1.26, "ωB97M-V": 1.21, "spread": "0.07 eV (6%)"}, "top_eV": {"r²SCAN+rVV10": 1.21, "rev-vdW-DF2": 1.24, "optB88-vdW": 1.25, "HSE06-D3(BJ)": 1.22, "ωB97M-V": 1.18, "spread": "0.07 eV (6%)"}, "reaction_energy_with_the_by_product_in_the_gas_eV": {"r²SCAN+rVV10": 1.04, "rev-vdW-DF2": 1.02, "optB88-vdW": 1.09, "HSE06-D3(BJ)": 0.84, "ωB97M-V": 0.74, "spread": "0.35 eV (34%)"}, "desorption_barrier_of_the_by_product_eV": {"r²SCAN+rVV10": 0.39, "rev-vdW-DF2": 0.35, "optB88-vdW": 0.45, "HSE06-D3(BJ)": 0.42, "ωB97M-V": 0.39, "spread": "0.10 eV (26%)"}, "vibrations": "calculated", "log10_prefactor_per_second_at_400_C": 8.9}, "log10_rate_of_the_fastest_reaction_per_site_per_second": {"r²SCAN+rVV10": [-8.8, -6.0, -4.2], "rev-vdW-DF2": [-9.0, -6.2, -4.3], "optB88-vdW": [-9.1, -6.2, -4.4], "HSE06-D3(BJ)": [-8.8, -6.0, -4.2], "ωB97M-V": [-8.5, -5.8, -4.0], "spread": [0.6, 0.4, 0.4]}, "other_reactions": [{"equation": "MoOCl₃* + H₂ → MoHCl₃(OH)*", "r²SCAN+rVV10": {"top_eV": 2.19, "reaction_energy_eV": 1.09}, "notes_on_the_results": {"doubts": ["At 400 °C its product mostly falls back."]}}]}}, "comparison": {"about": "These are calculated steps on ideal slabs, and no forecast of whether or where a film grows, even where the methods agree. A rule that we built on such steps called 22 of 50 published cases of selective deposition rightly (44%), where always saying “no selectivity” gets 25. What follows comes from the same states as the rates above. The precursor's uptake is how often an empty site gains it for at least a second. Where the bound molecule stays that long, every collision is assumed to count, less any that a calculated saddle before that state turns back. Otherwise it's the collisions times the chance of its likeliest reaction that leaves its central atom there. It has a range where a product can fall back or carry that atom off, or where the whole molecule, if it ignored its neighbours, would fill most sites but leaves within a second, as the further step that uses that state up takes a second or no time. Where r²SCAN+rVV10 has a by-product leave within that second, its calculated exit is the further step, and gives no range.", "log10_of_the_precursor's_uptake_on_Pt(111)_over_that_on_SiO₂": {"r²SCAN+rVV10": [2.7, 3.1, 3.1], "rev-vdW-DF2": [3.6, "1.7 to 3.8", "-0.9 to 3.8"], "optB88-vdW": [2.3, "0.3 to 2.8", "-2.0 to 3.0"], "spread": [1.3, 2.8, 5.1]}, "at_400_C": "By r²SCAN+rVV10, on Pt(111) the precursor binds by 2.6 eV and stays, and is assumed to be taken up at every collision, which is an upper limit, as any barrier on its way in is left out. On SiO₂ the precursor is taken up by reacting (O–H* + MoOCl₄ → O–MoOCl₃* + HCl), at about 10^1 s⁻¹. On SiO₂ that reaction may have an easier way than the one that is given, so the rate may be too low. Its calculated uptake is at least tenfold faster on Pt(111) by r²SCAN+rVV10 and rev-vdW-DF2, but left undecided between the two by optB88-vdW. It's over 1 s⁻¹ on both by all 3 methods."}, "run_times": {"about": "Measured hours of all the calculations that this pair draws on, most of which other records share. A card is a GPU.", "programs": ["dft", "dft", "PET-MAD-S 1.6.0", "dft-python", "simple-dftd3 1.7"], "r²SCAN+rVV10": {"core_hours": 696.51}, "rev-vdW-DF2": {"core_hours": 29.59}, "optB88-vdW": {"core_hours": 28.13}, "HSE06-D3(BJ)": {"core_hours": 8.16, "card_hours": 0.06}, "ωB97M-V": {"core_hours": 15.48, "card_hours": 0.13}, "searches, and other runs": {"core_hours": 192.86, "card_hours": 0.1}}}